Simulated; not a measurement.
{"formula": "Cu2CdSnTe3Se", "space_group": "Cm", "property": "quasiparticle band gap", "method": {"name": "G₀W₀ from HSE06 with the DFT code's correction for the incomplete basis, without phonons or spin–orbit coupling", "program": "The DFT code, with the basis correction from", "known_error": "In our tests on 40 compounds of Cu, G₀W₀ from HSE06 with the basis correction and the self-energy's diagonal alone missed 27 measured band gaps by 0.2 eV on average (by 5% in the median) and by 0.9 at worst, and was too wide in 20 and too narrow in 7. It lay from 0.15 eV above to 0.96 eV above the 13 measured optical gaps, which excitons can lower, and differed from them by 14% in the median. Spin–orbit coupling was included in 1 of those tests."}, "notes": ["Spin–orbit coupling on Sn and Te can narrow the gap by tenths of an eV or more where their p or d states form a band edge, above all a degenerate one.", "Coordinates of k are in the reciprocal axes of the conventional cell."], "caution": "Some of these results are doubtful; see the notes after them.", "structure": {"cell": {"a": 8.645, "b": 8.661, "c": 7.406, "beta": 125.35}, "sites": [["Cu", "4b", 0, 0.2374, 0], ["Cd", "2a", 0.4826, 0, 0.478], ["Sn", "2a", 0.0055, 0, 0.483], ["Te", "2a", 0.6099, 0, 0.2022], ["Te", "4b", 0.1379, 0.2489, 0.7732], ["Se", "2a", 0.1045, 0, 0.2104]], "relaxed_in": "r²SCAN+rVV10", "starting_structure": "a calculated one from the Open Quantum Materials Database"}, "values": {"band_gap_eV": 0.82, "gap_type": "indirect, but nearly direct", "valence_top_at": "near k = (0, 0.07, 0)", "conduction_bottom_at": "Γ", "least_direct_gap_eV": 0.84, "least_direct_gap_at": "Γ", "numerical_error_eV": 0.25, "quasiparticle_weight_at_valence_top": null, "quasiparticle_weight_at_conduction_bottom": 0.77, "gap_between_the_same_states_in_HSE06_eV": null, "gap_between_the_same_states_with_bare_exchange_eV": null, "band_gap_with_spin_orbit_eV": null}, "ground_state": {"method": "r²SCAN+rVV10", "program": "dft", "energy_above_hull_meV_per_atom": 25, "band_gap_eV": 0.11, "band_gap_with_spin_orbit_eV": 0.0, "magnetic_order": "none"}, "notes_on_the_results": {"notes": ["At their nearest, the two edges' k-points lie 0.05 Å⁻¹ apart.", "Other k-points, in another valley or along a flat band, lie so near an edge in energy that whether the gap is direct is too close to tell. Taken at face value, the conduction band is 0.05 eV higher at the zone-boundary point k = (1, 0, −0.5) than at Γ.", "In r²SCAN+rVV10 the conduction-band bottom is at the zone-boundary point k = (1, 0, −0.5), where G₀W₀'s band is too near its own bottom to tell which is lower.", "On 64 k-points, with the screening and the empty bands cut off at 100 eV, G₀W₀'s gap is an unconverged 0.58 eV at the final edges' k-points. Extrapolating the mesh, from 32 and 64 points, changes that by +0.05 eV. The DFT code's own correction for the incomplete basis, taken from two further runs on that finer mesh, one without it and one with it and with the program's own choice of bands and screening cutoff, changes it by +0.19 eV. An edge lies between the mesh's points, where the correction is interpolated. The numerical error is about ±0.25 eV, mostly from the basis. The basis's share of that error isn't measured for this crystal, but is taken as 40% of the correction, and at least 0.25 eV.", "The correction brings another state to the valence top, which lies between the mesh's points, so its weight Z and the gaps between the same states aren't given.", "The compact d levels of Cu converge very slowly with the basis in GW, so where they form a band edge, the gap rests on the DFT code's correction for that basis, and may be off by a few tenths of an eV.", "The gap with spin–orbit coupling isn't given as a value. The coupling leaves r²SCAN with little or no gap. Adding its shifts all the same would leave 0.75 eV, which may be far out.", "As is usual, this G₀W₀ takes only the self-energy's diagonal, and linearises the quasiparticle equation. The weights Z are from the runs without the basis correction.", "The DFT code gives the quasiparticle levels and their correction for the basis, and our own scripts extrapolate them in k-points and interpolate them onto a denser mesh of k-points."]}, "run_times": {"this_property": ["G₀W₀@HSE06 quasiparticle energies with their ground state (8 atoms, 32 k-points, 582 bands, 100 eV screening cutoff): 47 s on 16 vCPUs (AMD EPYC).", "G₀W₀@HSE06 quasiparticle energies with their ground state (8 atoms, 4×4×4 k-mesh, 582 bands, 100 eV screening cutoff): 78 s on 60 vCPUs (Intel Xeon).", "r²SCAN+rVV10 single point with band energies, 2 runs (8 atoms, 5×5×5 k-mesh): 13 s (bands at 22 k-points) and 36 s (bands at 3 k-points) on 4 vCPUs.", "G₀W₀@HSE06 quasiparticle energies without the basis correction, with their ground state (8 atoms, 4×4×4 k-mesh, 582 bands, 100 eV screening cutoff): 23 min on 4 vCPUs (Intel Xeon).", "G₀W₀@HSE06 quasiparticle energies with the basis correction, with their ground state (8 atoms, 4×4×4 k-mesh, 367 bands, 100 eV screening cutoff): 18 min on 4 vCPUs (Intel Xeon).", "r²SCAN single point, 2 runs (8 atoms): 10 s (45 k-points) and 27 s (180 k-points) on 4 vCPUs.", "r²SCAN single point with band energies (8 atoms, 5×5×5 k-mesh, bands at 194 k-points): 20 s on 16 vCPUs (AMD EPYC).", "r²SCAN single point with band energies, 2 runs (8 atoms, 5×5×5 k-mesh): 19 s (bands at 9 k-points) and 22 s (bands at 10 k-points) on 4 vCPUs (AMD EPYC).", "r²SCAN+SOC single point with band energies (8 atoms, 75 k-points, with a search for the band edges over many further k-points): 1.8 min on 4 vCPUs (Intel Xeon 6975P-C).", "r²SCAN single point with band energies (8 atoms, 5×5×5 k-mesh, bands at 3 k-points): 21 s on 4 vCPUs (Intel Xeon 6975P-C).", "Together these used 4.6 vCPU-hours."]}}